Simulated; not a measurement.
{"formula": "Rb3AuTe2", "space_group": "R-3c", "property": "refractive index and optical absorption", "method": {"name": "r²SCAN+rVV10 by independent particles, moved to HSE06's gap, without excitons, local fields, phonons or spin–orbit coupling", "program": "dft", "known_error": "In our tests on 54 crystals with direct gaps over 1.2 eV, it missed the refractive index measured below the gap by 3% on average, while Abbe numbers were about a quarter too high, and absorption near the edge was often only half the measured."}, "notes": ["If p, d or f levels of Au and Te form a band edge, spin–orbit coupling mixes them, which can brighten a weak or forbidden transition, though not one that parity forbids, and can shrink the spread between polarisations.", "The onsets share the error of HSE06's gap. In our tests on 150 semiconductors to which it gave 1 to 4 eV, HSE06 missed the measured gap by 0.3 eV on average, and was up to about 1 eV too narrow in ionic ones.", "The remaining notes are on the crystal's structure and ground state.", "The gap in r²SCAN+rVV10 is typically 20 to 30% too narrow, by our tests.", "With spin–orbit coupling a gap in r²SCAN+rVV10 is usually too narrow, so it needn't be nearer the real one than the gap without."], "caution": "Some of these results are doubtful; see the notes after them.", "values": {"refractive_index_at_long_wavelengths": 2.04, "electronic_permittivity": 4.15, "refractive_index_at_589_nm": 2.18, "refractive_index_at_589_nm_by_polarisation": {"across c": 1.98, "along c": 2.52}, "birefringence_at_long_wavelengths": 0.415, "birefringence_at_589_nm": 0.543, "abbe_number": 9.3, "onset_of_direct_absorption_at_1_per_μm_eV": 3.43, "onset_above_band_gap_eV": 0.52, "onset_of_direct_absorption_at_10_per_μm_eV": 3.68, "direct_absorption_at_589_nm_per_μm": 0, "efficiency_of_an_ideal_solar_cell_0.5_μm_thick_by_direct_absorption_percent": 1.9}, "structure": {"cell": {"a": 9.839, "c": 19.307}, "sites": [["Rb", "18e", 0.2979, 0, 0.25], ["Au", "6b", 0, 0, 0], ["Te", "12c", 0, 0, 0.1346]], "relaxed_in": "r²SCAN+rVV10", "starting_structure": "a calculated one from the Alexandria database"}, "ground_state": {"method": "r²SCAN+rVV10", "program": "dft", "energy_above_hull_meV_per_atom": 0, "magnetic_order": "none"}, "notes_on_the_results": {"notes": ["Every transition is moved up by 0.50 eV, which makes the least direct gap 2.93 eV, as in HSE06. The band gap in HSE06 is 2.90 eV, and without phonons nothing is absorbed between the two.", "The transition across r²SCAN+rVV10's least direct gap, at Γ, is forbidden or nearly so: its Kane energy 2|p|²/m is under 0.01 eV. The first transition at that point whose mean Kane energy is 1 eV or more lies 0.66 eV higher.", "Direct absorption that is under 1 per μm, but can still matter in a thick piece, begins at the least direct gap of 2.93 eV.", "Some polarisation reaches 1 per μm at 3.36 eV, and at 3.47 eV all of them do, a spread of 0.10 eV. By axis, it is first reached at 3.47 eV across c and 3.36 eV along c.", "Up to 10 eV, the mean ε₂, smoothed by 0.1 eV, has peaks of 10 at 4.2 eV and 5.2 at 6.3 eV.", "Sunlight (AM1.5G) offers 2.4 mA/cm² above the band gap of 2.90 eV, of which a film 500 nm thick on a mirror, with no reflection at its front, absorbs 0.8. With only the radiative loss of a perfect absorber with that gap, a film's efficiency would be 1.9%.", "Spin–orbit coupling, which is left out, narrows the least direct gap by 0.24 eV, and may move the onsets by as much. The Abbe number would be lower, with the edge so near to blue light."]}, "run_times": {"this_property": ["HSE06 single point with band energies (12 atoms, 3×3×3 k-mesh, bands at 4 k-points): 57 s on 16 vCPUs (Intel Xeon).", "r²SCAN+rVV10 single point with independent-particle optics (12 atoms, 50 k-points, 167 bands, k·p interpolation between the k-points): 94 s on 4 vCPUs (Intel Xeon).", "r²SCAN+rVV10 single point with independent-particle optics (12 atoms, 50 k-points, 1 k-point for the optics, 28 empty bands): 47 s on 4 vCPUs (Intel Xeon).", "Together these used 25 vCPU-minutes."]}}